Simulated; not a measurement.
{"formula": "Tl2TiTe3O12", "space_group": "C2", "property": "band gap", "method": {"name": "HSE06, without phonons or spin–orbit coupling, but for the values that name the coupling", "program": "dft", "known_error": "In our tests on 25 oxides of early transition metals to which it gave 2 to 4 eV, HSE06 missed the measured gap, mostly an edge of absorption, by 0.4 eV on average, and was usually too wide."}, "notes": ["The change that spin–orbit coupling makes to the gap is from HSE06 made self-consistent with it.", "Coordinates of k are in the reciprocal axes of the conventional cell."], "values": {"band_gap_eV": 3.37, "gap_type": "indirect", "valence_top_at": "zone-boundary point k = (0.5, 0.5, −0.5)", "conduction_bottom_at": "Γ", "least_direct_gap_eV": 3.77, "least_direct_gap_at": "Γ", "band_gap_with_spin_orbit_eV": 3.37, "least_direct_gap_with_spin_orbit_eV": 3.77}, "structure": {"cell": {"a": 12.355, "b": 7.175, "c": 7.143, "beta": 124.97}, "sites": [["Tl", "4c", 0.1359, 0, 0.3641], ["Ti", "2a", 0, 0.5023, 0], ["Te", "2b", 0, 0.5026, 0.5], ["Te", "4c", 0.25, 0.7527, 0.0001], ["O", "4c", 0.0657, 0.5029, 0.3203], ["O", "4c", 0.1271, 0.6994, 0.6762], ["O", "4c", 0.1272, 0.3061, 0.6762], ["O", "4c", 0.1272, 0.6958, 0.0657], ["O", "4c", 0.1274, 0.3098, 0.0657], ["O", "4c", 0.1762, 0.0027, 0.9306]], "relaxed_in": "r²SCAN", "starting_structure": "a calculated one from the Materials Project"}, "ground_state": {"method": "r²SCAN", "program": "dft", "energy_above_hull_meV_per_atom": 0, "band_gap_eV": 2.43, "band_gap_with_spin_orbit_eV": 2.43, "magnetic_order": "none"}, "notes_on_the_results": {"notes": ["The remaining notes are on the crystal's structure and ground state.", "The crystal's structure is within 0.1 Å of space group R-3m."]}, "run_times": {"this_property": ["HSE06 single point with band energies, 2 runs (18 atoms): 38 s (16 k-points, bands at 1 k-point) and 1.7 min (48 k-points, bands at 7 k-points) on 16 vCPUs (Intel Xeon).", "HSE06+SOC single point with band energies (18 atoms, 16 k-points, bands at 1 k-point): 3.6 min on 16 vCPUs (Intel Xeon).", "Together these used 95 vCPU-minutes."]}}